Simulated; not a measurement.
{"formula": "Sr3Pd2As3", "space_group": "Cmcm", "property": "Bader charges", "method": {"name": "r²SCAN+rVV10, with Bader's analysis of the density", "program": "our DFT code", "known_error": "In our tests on over 100 crystals, our DFT code's and VASP's mean charges of an element differed by 0.01 e in the median, and by about 0.3 e at most, in perchlorates, where our DFT code's match a calculation with all the electrons."}, "notes": ["Sites are numbered by element in the order of the structure's list, and are given only where an element's atoms differ by 0.05 e or more.", "A Bader charge is not an oxidation state: in a salt it's usually smaller, and in an alloy it also counts how the atoms share the space.", "Our own script averages the atoms' charges, and gives any maximum of the density on a bond between two like atoms of a non-metal or metalloid to those atoms.", "Electrons between the atoms, as in an electride, count as an atom's unless the density has a maximum there."], "values": {"mean_charges_e": {"Sr": 1.41, "Pd": -0.66, "As": -0.97}, "charges_of_unlike_sites_e": {"Sr1": 1.37, "Sr2": 1.42, "As1": -1.25, "As2": -0.82}, "mean_basin_volumes_Å3": {"Sr": 19.2, "Pd": 24.5, "As": 29.2}}, "structure": {"cell": {"a": 4.333, "b": 11.256, "c": 15.919}, "sites": [["Sr", "4c", 0, 0.0686, 0.25], ["Sr", "8f", 0, 0.3575, 0.0934], ["Pd", "8f", 0, 0.3544, 0.6204], ["As", "4c", 0, 0.7808, 0.25], ["As", "8f", 0, 0.0808, 0.0534]], "relaxed_in": "r²SCAN+rVV10", "starting_structure": "a calculated one from the Alexandria database"}, "ground_state": {"method": "r²SCAN+rVV10", "program": "our DFT code", "energy_above_hull_meV_per_atom": 25, "magnetic_order": "none"}, "run_times": {"this_property": ["Our DFT code, r²SCAN+rVV10 single point with Bader charges (16 atoms, 288 k-points): 25 s on 16 vCPUs (Intel Xeon)."]}}